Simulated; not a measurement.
{"formula": "MnZr3S6", "space_group": "Cmc2_1", "property": "band gap", "method": {"name": "HSE06, without phonons or spin–orbit coupling", "program": "dft", "known_error": "In our tests HSE06 left no gap in two magnets that are measured to have one of about 1 eV or more."}, "notes": ["The calculation keeps the crystal's symmetry, so it could miss a gap that needs orbitals or charges to order, or atoms to pair.", "The remaining notes are on the crystal's structure and ground state.", "Without a U, r²SCAN can turn an insulating sulfide or selenide with moments into a metal, as r²SCAN did GaV₄S₈ in our tests, though most such metals had no gap in HSE06 either.", "r²SCAN can give a metal moments that are too large, or that the real one lacks, and can choose the wrong order."], "values": {"band_gap_eV": 0.0}, "structure": {"cell": {"a": 10.132, "b": 12.415, "c": 6.24}, "sites": [["Mn", "4a", 0, 0.2033, 0], ["Zr", "4a", 0, 0.4048, 0.3703], ["Zr", "8b", 0.1735, 0.0973, 0.4793], ["S", "4a", 0, 0.0336, 0.1679], ["S", "4a", 0, 0.2282, 0.6304], ["S", "8b", 0.1638, 0.4626, 0.673], ["S", "8b", 0.1743, 0.2756, 0.2073]], "relaxed_in": "r²SCAN", "starting_structure": "a calculated one from the Alexandria database"}, "ground_state": {"method": "r²SCAN", "program": "dft", "energy_above_hull_meV_per_atom": 97, "band_gap_eV": 0.0, "magnetic_order": "ferromagnetic"}, "notes_on_the_results": {"notes": ["Neither spin has a gap at the Fermi level in HSE06."]}, "run_times": {"this_property": ["HSE06 single point with band energies (20 atoms, 54 k-points, bands at 9 k-points, spin-polarised): 1.9 min on 16 vCPUs (AMD EPYC).", "HSE06 single point with band energies (20 atoms, 54 k-points, bands at 9 k-points, spin-polarised): 2.0 min on 32 vCPUs (Intel Xeon).", "PBEsol+U single point, 2 runs (20 atoms, 8 k-points, spin-polarised): 15 to 18 s each on 4 vCPUs (Intel Xeon).", "PBEsol+U search for the lowest filling of the orbitals (20 atoms, 8 k-points, spin-polarised, light settings): 47 s on 4 vCPUs (Intel Xeon).", "Together these used 1.7 vCPU-hours."]}}